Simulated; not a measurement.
{"formula": "Ba6N3H2Cl", "space_group": "P-3m1", "property": "refractive index and optical absorption", "method": {"name": "r²SCAN+rVV10 by independent particles, moved to HSE06's gap, without excitons, local fields, phonons or spin–orbit coupling", "program": "dft", "known_error": "In our tests on 54 crystals with direct gaps over 1.2 eV, it missed the refractive index measured below the gap by 3% on average, while Abbe numbers were about a quarter too high, and absorption near the edge was often only half the measured."}, "notes": ["The onsets share the error of HSE06's gap. In our tests on 150 semiconductors to which it gave 1 to 4 eV, HSE06 missed the measured gap by 0.3 eV on average, and was up to about 1 eV too narrow in ionic ones.", "The remaining notes are on the crystal's structure and ground state.", "The gap in r²SCAN+rVV10 is typically 20 to 30% too narrow, by our tests."], "caution": "Some of these results are doubtful; see the notes after them.", "structure": {"cell": {"a": 4.016, "c": 21.277}, "sites": [["Ba", "2c", 0, 0, 0.2496], ["Ba", "2d", "1/3", "2/3", 0.0701], ["Ba", "2d", "1/3", "2/3", 0.6103], ["N", "1a", 0, 0, 0], ["N", "2d", "1/3", "2/3", 0.3202], ["H", "2d", "1/3", "2/3", 0.8401], ["Cl", "1b", 0, 0, 0.5]], "relaxed_in": "r²SCAN+rVV10", "starting_structure": "a calculated one, made by putting other elements into a structure from the Materials Project or the Crystallography Open Database and relaxing it with the learned potential PET-OMat"}, "values": {"refractive_index_at_long_wavelengths": 2.32, "electronic_permittivity": 5.37, "refractive_index_at_589_nm": 2.6, "refractive_index_at_589_nm_by_polarisation": {"across c": 2.59, "along c": 2.6}, "birefringence_at_long_wavelengths": 0.006, "birefringence_at_589_nm": 0.013, "abbe_number": null, "onset_of_direct_absorption_at_1_per_μm_eV": 2.28, "onset_above_band_gap_eV": 0.34, "onset_of_direct_absorption_at_10_per_μm_eV": 2.87, "direct_absorption_at_589_nm_per_μm": 0.2, "efficiency_of_an_ideal_solar_cell_0.5_μm_thick_by_direct_absorption_percent": 15.2}, "ground_state": {"method": "r²SCAN+rVV10", "program": "dft", "energy_above_hull_meV_per_atom": 14, "magnetic_order": "none"}, "notes_on_the_results": {"notes": ["Every transition is moved up by 0.70 eV, which makes the least direct gap 1.94 eV, as in HSE06. That is also its band gap.", "The transition across r²SCAN+rVV10's least direct gap, at M, is forbidden or nearly so: its Kane energy 2|p|²/m is under 0.01 eV. No transition at that point up to 3.0 eV higher has a mean Kane energy of 1 eV.", "Direct absorption that is under 1 per μm, but can still matter in a thick piece, begins at the least direct gap of 1.94 eV.", "Some polarisation reaches 1 per μm at 2.22 eV, and at 2.32 eV all of them do, a spread of 0.10 eV. By axis, it is first reached at 2.32 eV across c and 2.22 eV along c.", "Up to 9 eV, the mean ε₂, smoothed by 0.1 eV, has peaks of 6.5 at 3.3 eV, 4.8 at 4.8 eV, 4.6 at 6.5 eV and 3.9 at 8.4 eV.", "Light of 589 nm lies above the direct gap, so the index there is the real part of a complex one, which we haven't tested and which can change fast with the wavelength. The mean index rises by 0.3021 from 656 to 486 nm, for an Abbe number of 5.3, which doesn't count, since the crystal absorbs at or near those wavelengths.", "Sunlight (AM1.5G) offers 15.9 mA/cm² above the band gap of 1.94 eV, of which a film 500 nm thick on a mirror, with no reflection at its front, absorbs 10.1. With only the radiative loss of a perfect absorber with that gap, a film's efficiency would be 15.2%."]}, "run_times": {"this_property": ["HSE06 single point with band energies (12 atoms, 98 k-points, bands at 4 k-points): 37 s on 16 vCPUs (AMD EPYC).", "r²SCAN+rVV10 single point with independent-particle optics (12 atoms, 98 k-points, 127 bands, k·p interpolation between the k-points): 48 s on 4 vCPUs (Intel Xeon).", "r²SCAN+rVV10 single point with independent-particle optics (12 atoms, 98 k-points, 1 k-point for the optics, 49 empty bands): 32 s on 4 vCPUs (Intel Xeon).", "Together these used 15 vCPU-minutes."]}}